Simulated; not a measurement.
{"formula": "Cu2NiTi3(PO4)6", "space_group": "P1", "property": "effective masses", "method": {"name": "r²SCAN+U without spin–orbit coupling or phonons, as the bare bands' conductivity masses, averaged over each edge's carriers at 300 K", "program": "The DFT code and BoltzTraP2 26.3.1"}, "notes": ["A carrier's mass is the harmonic mean over directions.", "The distance to the next band is the least at one k-point, among the states within 0.1 eV of the edge.", "A density-of-states mass is that of one band with both spins which would hold as many carriers.", "The moments are held in their order, which a real crystal may have lost at 300 K. Another order, even of nearly the same energy, can halve or double a heavy mass.", "Values are capped at 50 mₑ. A heavier mass is only rough, and the interpolation's noise can make it far too light.", "These masses can depend strongly on the U, and with the same U two codes differed by a quarter in one of our tests. Real carriers in such a crystal may hop as small polarons, which are left out.", "Coordinates of k are in the reciprocal axes of the conventional cell.", "The remaining notes are on the crystal's structure and ground state.", "r²SCAN binds monovalent Cu in oxides too weakly against divalent Cu and the metal, by about 0.1 eV for each Cu atom in our test against measurement. So it makes Cu₂O unstable against CuO and Cu, though the real one is stable.", "r²SCAN+U can choose the wrong magnetic order, or give one to a crystal that really has none."], "caution": "Some of these results are doubtful; see the notes after them.", "structure": {"cell": {"a": 8.308, "b": 8.317, "c": 8.567, "alpha": 118.23, "beta": 92.03, "gamma": 118.4}, "sites": [["Cu", "1a", 0, 0, 0], ["Cu", "1a", 0.4965, 0.9941, 0.4913], ["Ni", "1a", 0.8608, 0.2757, 0.1366], ["Ti", "1a", 0.1355, 0.7024, 0.8448], ["Ti", "1a", 0.3549, 0.2829, 0.6409], ["Ti", "1a", 0.6388, 0.698, 0.3423], ["P", "1a", 0.045, 0.781, 0.2402], ["P", "1a", 0.2521, 0.5122, 0.4581], ["P", "1a", 0.4444, 0.1991, 0.9589], ["P", "1a", 0.5529, 0.78, 0.0263], ["P", "1a", 0.7451, 0.4655, 0.5227], ["P", "1a", 0.9494, 0.1954, 0.7396], ["O", "1a", 0.0209, 0.5702, 0.1822], ["O", "1a", 0.0466, 0.8168, 0.0769], ["O", "1a", 0.0993, 0.3212, 0.2695], ["O", "1a", 0.1065, 0.1795, 0.6578], ["O", "1a", 0.1869, 0.6298, 0.6147], ["O", "1a", 0.2425, 0.0234, 0.9469], ["O", "1a", 0.2435, 0.9733, 0.404], ["O", "1a", 0.341, 0.4227, 0.5277], ["O", "1a", 0.3818, 0.7919, 0.9733], ["O", "1a", 0.4107, 0.1619, 0.7634], ["O", "1a", 0.413, 0.6955, 0.4388], ["O", "1a", 0.4832, 0.4222, 0.1151], ["O", "1a", 0.5037, 0.5511, 0.8774], ["O", "1a", 0.5649, 0.8143, 0.22], ["O", "1a", 0.5842, 0.2983, 0.5586], ["O", "1a", 0.6029, 0.1729, 0.9955], ["O", "1a", 0.6736, 0.5811, 0.4712], ["O", "1a", 0.7477, 0.9478, 0.0345], ["O", "1a", 0.7509, 0.0222, 0.5772], ["O", "1a", 0.8025, 0.3402, 0.3745], ["O", "1a", 0.8793, 0.7972, 0.3068], ["O", "1a", 0.9036, 0.6543, 0.7176], ["O", "1a", 0.9529, 0.16, 0.8976], ["O", "1a", 0.9918, 0.4229, 0.806]], "relaxed_in": "r²SCAN+U (U = 2.4 eV on Ni and 1.4 eV on Ti)", "starting_structure": "a calculated one from the Materials Project"}, "values": {"electron_mass_mₑ": 10, "electron_masses_by_direction_mₑ": {"at 13° from a": 4.7, "at 18° from [110]": 14, "normal to the ab plane": "over 50"}, "electron_density_of_states_mass_mₑ": 5.7, "effective_density_of_conduction_states_at_300_K_per_cm3": 3.4e+20, "conduction_bottom_at": "zone-boundary point k = (0.5, −0.5, 0)", "distance_to_the_next_conduction_band_of_its_spin_eV": 0.31, "distance_to_the_conduction_bottom_of_the_other_spin_eV": 1.94, "hole_mass_mₑ": 12, "hole_masses_by_direction_mₑ": {"at 5° from b": 5.0, "at 25° from [10−1]": 26, "at 11° from the normal to the ab plane": 45}, "hole_density_of_states_mass_mₑ": 5.3, "effective_density_of_valence_states_at_300_K_per_cm3": 3.1e+20, "valence_top_at": "zone-boundary point k = (0.5, 0, 0)", "distance_to_the_next_valence_band_of_its_spin_eV": 0.11, "distance_to_the_valence_top_of_the_other_spin_eV": 0.13}, "ground_state": {"method": "r²SCAN+U", "program": "dft", "energy_above_hull_meV_per_atom": 43, "magnetic_order": "ferrimagnetic"}, "notes_on_the_results": {"notes": ["Electrons, whose edge lies at the zone-boundary point k = (0.5, −0.5, 0): 4.66 mₑ at 13° from a, 13.6 at 18° from [110] and 940 normal to the ab plane, with a harmonic mean of 10.4. Their density-of-states mass, that of one band with both spins which would hold as many carriers as all their valleys do, is 5.70 mₑ. At the edge's own wavevector, the next band of its spin lies 0.36 eV higher. Among the states within 0.1 eV of the edge, that vertical distance falls to about 0.31 eV. The other spin's edge lies about 1.94 eV higher.", "HSE06 puts the valence top at zone-boundary point k = (0.5, −0.5, 0.5), so the holes' masses may differ from these.", "The gap of these bands, 0.64 eV, is well under HSE06's, 2.40, but HSE06 can overstate the gaps of such compounds, so either may be the nearer.", "The remaining notes are on the crystal's structure and ground state.", "The crystal's relaxation began in space group R3 with 36 atoms in the primitive cell, and didn't keep that symmetry.", "The crystal has moments on Cu, which has no U, and in our tests on such compounds the gap in r²SCAN+U was typically a third of HSE06's."], "on_the_method": {"known_error": "We have no test on magnets or on bands as narrow as its electrons' and holes', whose masses depend strongly on the functional and the U, and whose real carriers often hop as small polarons."}}, "run_times": {"this_property": ["r²SCAN+U single point with band energies, 4 runs (36 atoms, 5×5×5 k-mesh, spin-polarised): from 89 s (bands at 63 k-points) to 6.9 min (bands at 320 k-points) on 16 vCPUs (AMD EPYC), summing to 20 min.", "BoltzTraP2, band interpolation and Boltzmann transport (36 atoms, 9 bands, 325 irreducible k-points): 5 s on 4 vCPUs (Intel Xeon).", "Together these used 5.2 vCPU-hours."]}}